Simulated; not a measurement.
{"formula": "Y3FeAlS7", "space_group": "P6_3", "property": "effective masses", "method": {"name": "r²SCAN without spin–orbit coupling or phonons, as the bare bands' conductivity masses, averaged over each edge's carriers at 300 K", "program": "The DFT code and BoltzTraP2 26.3.1"}, "notes": ["A carrier's mass is the harmonic mean over directions.", "The distance to the next band is the least at one k-point, among the states within 0.1 eV of the edge.", "The masses are averaged over magnetic domains.", "The moments are held in their order, which a real crystal may have lost at 300 K. Another order, even of nearly the same energy, can halve or double a heavy mass.", "Values are capped at 50 mₑ. A heavier mass is only rough, and the interpolation's noise can make it far too light.", "Coordinates of k are in the reciprocal axes of the conventional cell.", "The remaining notes are on the crystal's structure and ground state.", "r²SCAN can choose the wrong magnetic order, or give one to a crystal that really has none."], "caution": "Some of these results are doubtful; see the notes after them.", "structure": {"cell": {"a": 9.622, "c": 6.144}, "sites": [["Y", "6c", 0.153, 0.3779, 0], ["Fe", "2a", 0, 0, 0.3289], ["Al", "2b", "1/3", "2/3", 0.4247], ["S", "2b", "1/3", "2/3", 0.7878], ["S", "6c", 0.0917, 0.5709, 0.2698], ["S", "6c", 0.1021, 0.2375, 0.5885]], "relaxed_in": "r²SCAN", "starting_structure": "a calculated one from the Materials Project"}, "values": {"electron_mass_mₑ": 5.5, "electron_masses_by_direction_mₑ": {"in the ab plane": "over 50", "along c": 1.9}, "electron_density_of_states_mass_mₑ": 7.0, "effective_density_of_conduction_states_at_300_K_per_cm3": 4.7e+20, "conduction_bottom_at": "L", "distance_to_the_next_conduction_band_of_its_spin_eV": 0.2, "hole_mass_mₑ": 4.2, "hole_masses_by_direction_mₑ": {"in the ab plane": 13, "along c": 1.8}, "hole_density_of_states_mass_mₑ": 4.1, "effective_density_of_valence_states_at_300_K_per_cm3": 2.1e+20, "valence_top_at": "M", "distance_to_the_next_valence_band_of_its_spin_eV": 0.8}, "ground_state": {"method": "r²SCAN", "program": "dft", "energy_above_hull_meV_per_atom": 18, "magnetic_order": "antiferromagnetic", "kind_of_order_is_decided_in_this_method": false}, "notes_on_the_results": {"notes": ["Electrons, whose edge lies at L: 55 mₑ in the ab plane and 1.95 along c, with a harmonic mean of 5.46. Their density-of-states mass, with all bands and valleys, is 7.01 mₑ. At the edge's own wavevector, the next band of its spin lies 0.32 eV higher. Among the states within 0.1 eV of the edge, that vertical distance falls to about 0.20 eV.", "HSE06 puts the conduction bottom near k = (0.4, 0.2, 0.5), so the electrons' masses may differ from these.", "The gap of these bands, 0.71 eV, is well under HSE06's, 2.50, but HSE06 can overstate the gaps of such compounds, so either may be the nearer.", "The remaining notes are on the crystal's structure and ground state.", "The magnetic order is undecided, since the states that were compared may fill their orbitals differently.", "A distortion to a lower symmetry strains the crystal by up to 0.5% and shifts atoms by up to 0.04 Å, which is averaged out in the structure that is given.", "Without a U, the gap in r²SCAN of a compound with moments on an open d shell can be several times too narrow."], "on_the_method": {"known_error": "We have no test on magnets or on bands as narrow as its electrons' and holes', whose masses depend strongly on the functional, and whose real carriers often hop as small polarons."}}, "run_times": {"this_property": ["r²SCAN single point with band energies, 6 runs (24 atoms, 80 k-points, spin-polarised): from 58 s (bands at 1 k-point) to 3.0 min (bands at 320 k-points) on 16 vCPUs (AMD EPYC), summing to 13 min.", "BoltzTraP2, band interpolation and Boltzmann transport (24 atoms, 6 bands, 581 irreducible k-points): 5 s on 4 vCPUs (Intel Xeon).", "Together these used 3.4 vCPU-hours."]}}